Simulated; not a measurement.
{"formula": "Cs4ICl3", "space_group": "Cmmm", "property": "vacancy", "of": {"defect": "Cs vacancy", "site": ["Cs", "4g", 0.2292, 0, 0], "charge": 0}, "method": {"name": "r²SCAN+rVV10 supercell, relaxed in a fixed cell", "program": "dft", "known_error": "In 25 pure metals the vacancy's energy was 0.3 eV from the measured one on average and up to 1.1 eV off, and five vacancies other than O's in compounds with a gap were 0.2 to 1.1 eV too low; no alloy or metallic compound was checked, and of magnetic compounds only two oxides, whose O vacancies were 0.3 and 0.9 eV too high."}, "notes": ["It is in a supercell of 64 atoms that repeats every 14.2 Å.", "In the compound the chemical potential of Cs is at most its element's, and wherever it is lower, the vacancy costs less by as much.", "Only the neutral defect was calculated, though in a crystal with a gap a charged one may cost less.", "An element's sites are numbered in the order in which the structure lists them.", "The values leave out spin–orbit coupling.", "The remaining notes are on the crystal's structure and ground state.", "The gap of a halide in r²SCAN+rVV10 is typically 25 to 35% too narrow, by our tests.", "With spin–orbit coupling a gap in r²SCAN+rVV10 is usually too narrow, so it needn't be nearer the real one than the gap without."], "caution": "Some of these results are doubtful; see the notes after them.", "values": {"formation_energy_with_its_atom_put_in_its_element_eV": 4.63, "the_same_with_no_atom_moved_eV": 5.34, "element_as": "bcc Cs (space group Im-3m)", "change_of_net_moment_muB": 1.0}, "structure": {"cell": {"a": 10.066, "b": 14.25, "c": 5.037}, "sites": [["Cs", "4g", 0.2292, 0, 0], ["Cs", "4j", 0, 0.2402, 0.5], ["I", "2c", 0.5, 0, 0.5], ["Cl", "2d", 0, 0, 0.5], ["Cl", "4e", 0.25, 0.25, 0]], "relaxed_in": "r²SCAN+rVV10", "starting_structure": "a calculated one from the Alexandria database"}, "ground_state": {"method": "r²SCAN+rVV10", "program": "dft", "energy_above_hull_meV_per_atom": 58, "magnetic_order": "none"}, "notes_on_the_results": {"notes": ["Of the sites that DFT relaxed, the cheapest is Cs1.", "Relaxing moves the nearest atoms: 4 Cl by 0.19 to 0.54 Å outwards; 2 I by 1.10 Å inwards. The only distance that shortens by 0.4 Å or more, to under 3.6 Å, is I–I, from 5.04 to 3.22 Å.", "The crystal's gap in r²SCAN+rVV10 is 4.64 eV, and the vacancy leaves 1.0 empty states in it, about 1.0 eV above the valence band.", "Many real oxides, nitrides and halides trap a hole on one or two anions beside a cation's vacancy, and a functional without exact exchange tends to spread it. So such a vacancy's empty levels may lie much deeper in the gap, and nothing here shows that it is a shallow acceptor.", "A learned potential (PET-OMat) gave DFT its first guesses, and found no other low minimum by pushing the atoms around this vacancy. From the undistorted crystal, DFT reached the same energy. Also relaxed: Cs2, 0.56 eV higher (its largest move is I's 0.59 Å)."]}, "run_times": {"this_property": ["The learned potential PET-OMat, relaxations of a supercell with a vacancy (63 atoms, 2 defect positions): 31 s on 16 vCPUs (Intel Xeon).", "r²SCAN+rVV10 relaxation in a fixed cell, 9 runs (2 k-points): from 22 s (63 atoms, 6 steps) to 69 s (63 atoms, spin-polarised, 5 steps) on 16 vCPUs, summing to 7.3 min.", "r²SCAN+rVV10 single point, 12 runs (63 atoms, spin-polarised): from 20 s (2 k-points) to 1.8 min (8 k-points) on 16 vCPUs, summing to 9.0 min.", "r²SCAN+rVV10 single point (8 atoms, 64 k-points): 15 s on 4 vCPUs (Intel Xeon).", "Together these used 4.5 vCPU-hours.", "Its runs, timed or not, include those on the perfect crystal, but not any shared ones behind its element's energy."]}}